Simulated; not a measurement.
{"formula": "Ag3F4", "space_group": "I4/mmm", "property": "electric field gradients and quadrupole couplings", "method": {"name": "r²SCAN", "program": "dft", "known_error": "In our tests on 74 crystals, none a known magnet or with a U, 83 quadrupole couplings lay typically 10% from the measured ones, but small ones can be far off, and in four salts with nearly degenerate d orbitals Fe's Mössbauer splittings were mostly 1.6 to 3 times too large."}, "notes": ["The gradients are for atoms at rest. Vzz is the tensor's principal value of largest size. A site's number counts its element's sites in the structure's order.", "The gradients are those of the magnetic state, whose order, uneven filling of the orbitals or slight distortion can give a site a gradient or an asymmetry that the structure's symmetry forbids. Where it makes a site's atoms differ, the largest is given.", "The remaining notes are on the crystal's structure and ground state.", "Without a U, r²SCAN can turn an insulating oxide or halide with moments into a metal.", "r²SCAN can give a metal moments that are too large, or that the real one lacks, and can choose the wrong order."], "caution": "Some of these results are doubtful; see the notes after them.", "values": {"sites": {"Ag1": {"Vzz_1e21_V_per_m2": -6.5, "asymmetry": 0.0, "Vzz_axis": "along c (towards a neighbouring F)"}, "Ag2": {"Vzz_1e21_V_per_m2": 3.17, "asymmetry": 0.0, "Vzz_axis": "along c (towards a neighbouring F)"}, "F1": {"Vzz_1e21_V_per_m2": -11.3, "asymmetry": 0.33}, "F2": {"Vzz_1e21_V_per_m2": -5.23, "asymmetry": 0.0}}}, "structure": {"cell": {"a": 4.75, "c": 9.204}, "sites": [["Ag", "2a", 0, 0, 0], ["Ag", "4d", 0, 0.5, 0.25], ["F", "4c", 0, 0.5, 0], ["F", "4e", 0, 0, 0.2601]], "relaxed_in": "r²SCAN", "starting_structure": "a calculated one from the Alexandria database"}, "ground_state": {"method": "r²SCAN", "program": "dft", "energy_above_hull_meV_per_atom": 61, "magnetic_order": "ferromagnetic", "kind_of_order_is_decided_in_this_method": false}, "notes_on_the_results": {"notes": ["By Löwdin's projections, Ag1's d orbitals hold 9.80 electrons, and dxy + dx²−y² − (dxz + dyz)/2 − dz² is −0.14, with z along the axis of Vzz; Ag2's d orbitals hold 9.74 electrons, and dxy + dx²−y² − (dxz + dyz)/2 − dz² is +0.11, with z along the axis of Vzz. These counts move charge from anions to cations, so they compare only between sites with like neighbours, and to about 0.03 electron. A positive imbalance makes Vzz more positive, but uneven p orbitals, which aren't counted, often outweigh it.", "At F1 and F2, a coarser mesh of k-points may change the gradient by up to a quarter, or by 0.04 × 10²¹ V/m² where it is small.", "The remaining notes are on the crystal's structure and ground state.", "The crystal lies 61 meV per atom above another structure of this formula, one built by analogy with a form of ErAg₅F₈, in space group I-42d.", "The magnetic order is undecided, since the lowest states are too close to rank with confidence.", "The Ag ions lie on a symmetry axis and, by a rough count from the net moment, may have their d level partly filled, and no run started from a Jahn–Teller distortion that alternates from ion to ion. So r²SCAN could have missed a gap that needs such a distortion, or an order of the orbitals or charges."]}, "run_times": {"this_property": ["r²SCAN single point with electric field gradients, 2 runs (7 atoms, spin-polarised): 23 s (2,025 k-points) and 59 s (3,888 k-points) on 16 vCPUs (Intel Xeon).", "r²SCAN single point (7 atoms, 864 k-points, spin-polarised): 45 s on 4 vCPUs (Intel Xeon).", "Together these used 25 vCPU-minutes."]}}